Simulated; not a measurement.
{"formula": "Co2Ni2Cu", "space_group": "P-3m1", "property": "relaxed structure and formation energy", "method": {"name": "r²SCAN", "program": "dft", "known_error": "On magnetic metals in our tests, it missed measured formation enthalpies by 0.08 eV per atom and volumes by 2% on average. Its competing phases and elements may have used any of our builds. Put on one zero, their energies agreed within 0.13 meV per atom in nine of ten, but about one magnetic run in fifty ended in another state."}, "notes": ["A learned potential took the relaxation's first steps, and DFT finished it. No distortion of lower symmetry was looked for, except any that an order of spins or orbitals brings, so the crystal may be unstable against one.", "The hull is built from a list of measured and predicted phases of these elements, in the same method. Most of those were relaxed by a learned potential and then loosely by DFT, which in a few left the potential's cell as it was.", "In our tests the cohesive energies of 22 transition metals missed by 0.4 eV per atom on average, and a compound carries its elements' errors in proportion.", "The states at the Fermi level are averaged over about 0.1 eV.", "The formation energy is relative to ferromagnetic fcc Co (lower in r²SCAN than its usual form), ferromagnetic fcc Ni and fcc Cu.", "Our list of phases has no other structure of this formula, so none was compared.", "r²SCAN puts the magnetic metals Cr, Fe and Co too low in energy beside many of their compounds, so one that has been made can seem unstable, most of all where that element is among its competing phases. In our tests, the formation energies of CoSb, Co₂P, Zr₂Co, HfCo₂, FeGe, FeSi and Cr₃Si lay about 0.1 to 0.2 eV per atom above measured ones, but those of Pt's alloys with Cr or Fe (CrPt₃, FePt, FePt₃ and Fe₃Pt) lay about as far below.", "r²SCAN can give a metal moments that are too large, or that the real one lacks, and can choose the wrong order."], "caution": "Some of these results are doubtful; see the notes after them.", "values": {"formation_energy_eV_per_atom": 0.011, "energy_above_hull_meV_per_atom": 31, "cohesive_energy_eV_per_atom": 4.52, "band_gap_eV": 0.0, "states_at_fermi_level_per_eV_per_atom": 0.63, "unenhanced_sommerfeld_coefficient_mJ_per_K2_per_mol_of_atoms": 1.49, "density_g_per_cm3": 9.23, "volume_Å3_per_atom": 10.76, "magnetic_order": "antiferromagnetic", "kind_of_order_is_decided_in_this_method": false, "net_moment_μB_per_formula_unit": 0.0, "dimensions_of_bonding": 3, "is_polar": false, "nearest_neighbours_Å": {"Co–Co": 2.43, "Co–Ni": 2.46, "Cu–Cu": 2.48}, "neighbours": {"Co": "9 Co (3 at 2.43 and 6 at 2.48 Å) and 3 Ni at 2.46 Å [anticuboctahedron]", "Ni": "3 Co at 2.46 Å, 6 Ni at 2.48 Å and 3 Cu at 2.52 Å [cuboctahedron]", "Cu": "6 Cu at 2.48 Å and 6 Ni at 2.52 Å [cuboctahedron]"}, "lowest_mixture_of_other_formulas": [{"formula": "CoNi", "space_group": "Pmma", "share_of_atoms": 0.8, "formation_energy_eV_per_atom": -0.024, "structure_is_from": "our own calculations"}, {"formula": "Cu", "share_of_atoms": 0.2}], "energy_above_that_mixture_meV_per_atom": 31}, "structure": {"cell": {"a": 2.477, "c": 10.122}, "sites": [["Co", "2d", "1/3", "2/3", 0.4032], ["Ni", "2d", "1/3", "2/3", 0.7949], ["Cu", "1a", 0, 0, 0]], "relaxed_in": "r²SCAN", "before_relaxation": {"source": "a calculated one from the Alexandria database", "space_group": "P-3m1", "cell": {"a": 2.506, "c": 10.197}, "sites": [["Co", "2d", "1/3", "2/3", 0.4038], ["Ni", "2d", "1/3", "2/3", 0.7942], ["Cu", "1a", 0, 0, 0]]}}, "notes_on_the_results": {"notes": ["The relaxed crystal is itself among the listed phases, one from Alexandria.", "The magnetic order is undecided, since the lowest states are too close to rank with confidence."]}, "run_times": {"relaxation_and_ground_state": ["The learned potential PET-OMat, first guess at the structure, which DFT may not use (5 atoms): 6 s on 4 vCPUs (AMD EPYC).", "r²SCAN single point, 20 runs: from 8 s (5 atoms, 225 k-points, spin-polarised) to 56 s (10 atoms, 882 k-points, spin-polarised) on 4 vCPUs, summing to 8.9 min.", "r²SCAN single point, 5 runs (10 atoms, spin-polarised, light settings): from 13 s (392 k-points) to 25 s (384 k-points) on 16 vCPUs, summing to 92 s.", "r²SCAN relaxation, 4 runs (spin-polarised): from 8 s (5 atoms, 900 k-points, 6 steps) to 37 s (10 atoms, 405 k-points, 9 steps) on 16 vCPUs, summing to 85 s.", "r²SCAN relaxation (10 atoms, 441 k-points, spin-polarised, 6 steps): 47 s on 4 vCPUs (Intel Xeon 6975P-C).", "r²SCAN single point (20 atoms, 192 k-points, spin-polarised, light settings): 56 s on 16 vCPUs (Intel Xeon).", "r²SCAN single point with band energies (10 atoms, 882 k-points, bands at 273 k-points, spin-polarised): 4 s on one H100 GPU.", "Together these used 1.7 vCPU-hours and 4 s of an H100."]}}